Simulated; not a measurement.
{"property": "how strain changes a hop's barrier", "host": "zinc-blende ZnTe", "formula": "ZnTe", "defect": "an interstitial Al", "symbol": "Al_i", "method": "Plane-wave PAW DFT, in a supercell of 256 sites with one k-point away from Γ, Gaussian smearing of 0.01 eV and no symmetry, at 0 K and without vibrations, dispersion or spin–orbit coupling. The starts are the lowest form and the highest saddle of the lowest path for long-range travel that a search with elastic bands had found in r²SCAN, without strain and with an older build. r²SCAN relaxed the atoms to 0.005 eV/Å without strain, and to 0.01 at each strain of the series. The saddle, to twice those forces, came from a minimum-mode search that tested its curvature and order once but not its ends, and was mostly followed by relaxations across that mode and our own Newton steps along it. HSE06 and PBEsol each moved the atoms again, without strain. Each method has its own lattice and elastic constants, and its cutoff's middle is 450 eV in r²SCAN, 390 eV in HSE06 and 390 eV in PBEsol. Each relaxed cell was searched for lower electronic states. A strained one starts from the unstrained structure and magnetic order, so another form may come lower under strain. Dipoles come from the stress less the perfect supercell's, averaged over the defect's own symmetry. Charged formation energies have Kumagai and Oba's correction, with r²SCAN's static permittivity and its slope in the strain. Their dipoles take the band edge's own slope, in place of the program's estimated offset. A barrier is a plain difference of energies.", "known_error": "This kind missed its check against measurements. The main methods missed five measured migration volumes, all small, by 93% of their mean size on average. Only one was in a host with a gap, germanium, where r²SCAN has the right sign but over twice the size. No saddle's anisotropy was checked. A migration volume can depend on the supercell's size, mostly in oxides and Ge. In r²SCAN a larger supercell changed 13 of 77 migration volumes by over 10% and 0.5 Å³, with a median of 19% among those. Ten of them were among the 32 in oxides, and two among the five in Ge.", "definitions": "Strain and stress are positive in tension. The conventional cell's a lies along x and its b in the plane of x and y, and tensors are listed as xx, yy, zz, yz, xz and xy. The elastic dipole is minus the formation energy's slope in the strain, with the atoms' chemical potentials fixed. The relaxation volume is that energy's slope in the pressure, where 1 Å³ is 6.24 meV/GPa. It's the crystal's change of volume at a fixed number of sites. An atom's listed neighbours are only its nearest, and may leave out bonds that are over about a tenth longer. A charged defect's values depend on where its electrons go, and have the Fermi level tied to the valence band's top unless they name the conduction band. Where a strain splits either edge, dipoles and slopes take its mean. The barrier is the saddle's energy over the lowest form's, which needn't lie beside it, and leaves out the defect's formation. The migration dipole is the saddle's less the mean over the lowest form's orientations, and a positive migration volume means that pressure raises the barrier. Under biaxial strain the crystal is a film on the named plane with a free face, and under uniaxial stress a bar along the named direction with free sides, both by linear elasticity. Slopes are for the printed orientation under each equivalent plane or direction. The series takes at each sign the one that lowers the energy most, as if the defect could turn, and does so for the form and the saddle separately, so it gives the easiest copy of this hop, which needn't be enough for long-range travel. The barrier's slopes hold only while a strain splits the lowest form's orientations by less than kT.", "notes": ["In its lowest form the added Al has taken a site of Zn, and the atom between the sites is the Zn that it ousted.", "This charge needn't be the stable one at a given Fermi level."], "host_crystal": {"space_group": "F-43m", "a_b_c_Å": {"r²SCAN": [6.114, 6.114, 6.114], "HSE06": [6.146, 6.146, 6.146], "PBEsol": [6.066, 6.066, 6.066]}, "volume_per_atom_Å3": {"r²SCAN": 28.57, "HSE06": 29.02, "PBEsol": 27.9}, "bulk_modulus_GPa": {"r²SCAN": 50, "HSE06": 48, "PBEsol": 50}, "elastic_constants_in_r²SCAN_GPa": {"C11": 72, "C12": 39, "C44": 34}, "band_gap_eV": {"r²SCAN": 1.8, "HSE06": 2.16, "PBEsol": 1.24}, "gap_under_pressure_meV_per_GPa": {"r²SCAN": 101.0, "HSE06": 109.3, "PBEsol": 94.1}}, "lowest_form": {"charge": 1, "net_spin_μB": 0, "structure_in_r²SCAN": {"point_group_within_0.04_Å": "3m", "in_words": "One Al has 1 Zn at 2.47 Å, 3 Te at 2.70 Å and 1 Te at 2.87 Å, and lies 0.46 Å from a site of Zn, which in the perfect crystal has 4 neighbours at a mean 2.65 Å. One Zn lies between the sites, with 1 Al at 2.47 Å, 3 Zn at 2.71 Å and 3 Te at 2.93 Å.", "nearest_atoms_Å": ["Al -0.71 -0.71 -0.71", "Zn 0.71 0.71 0.71", "Te 0.59 -2.69 0.59", "Te 0.59 0.59 -2.69", "Zn -1.11 2.13 2.13", "Te -2.69 0.59 0.59", "Zn 2.12 2.13 -1.11", "Zn 2.12 -1.11 2.13", "Te -2.37 -2.37 -2.37", "Te 0.54 0.54 3.64", "Te 3.63 0.54 0.54", "Te 0.54 3.64 0.54"]}, "Bader_charges_and_volumes_in_r²SCAN": "Al +1.94 e and 8.6 Å³; Zn -0.18 e and 18.7 Å³; the perfect host's Te -0.61 e and 40.1 Å³; the perfect host's Zn +0.61 e and 17.0 Å³", "elastic_dipole_eV": {"r²SCAN": [6.6, 6.6, 6.6, -1.4, -1.4, -1.4], "HSE06": [6.1, 6.1, 6.1, -1.4, -1.4, -1.4], "PBEsol": [6.6, 6.6, 6.6, -1.2, -1.2, -1.2]}, "relaxation_volume_Å3": {"r²SCAN": 21.3, "HSE06": 20.7, "PBEsol": 20.9}, "relaxation_volume_with_the_Fermi_level_at_the_conduction_band_Å3": {"r²SCAN": 37.4, "HSE06": 38.3, "PBEsol": 36.0}}, "saddle": {"charge": 1, "net_spin_μB": 0, "structure_in_r²SCAN": {"point_group_within_0.04_Å": "1", "in_words": "One Al lies between the sites, with 1 Zn at 2.42 Å, 1 Te at 2.55 Å, 1 Te at 2.87 Å and 1 Zn at 2.89 Å. One Te has 1 Al at 2.55 Å and 3 Zn at 2.67 to 2.73 Å, and lies 1.15 Å from a site of Te, which in the perfect crystal has 4 neighbours at a mean 2.65 Å. The host's other largest moves are Zn by 0.49 Å, Te by 0.49 Å, Zn by 0.44 Å and Zn by 0.39 Å.", "nearest_atoms_Å": ["Te 0.71 0.01 -1.06", "Al -0.71 -0.01 1.06", "Zn -1.81 -2.11 1.57", "Zn 1.75 -2.23 -2.08", "Zn -1.52 1.13 -2.09", "Zn 1.94 1.15 1.10", "Te -0.05 2.31 2.62", "Te -3.42 -0.60 3.02", "Zn -4.85 -2.21 4.49"]}, "Bader_charges_and_volumes_in_r²SCAN": "Al +1.19 e and 16.8 Å³; Te -0.97 e and 40.6 Å³", "elastic_dipole_eV": {"r²SCAN": [12.1, 7.4, 11.6, -3.6, -6.6, 2.1], "HSE06": [11.7, 7.2, 11.0, -3.6, -6.0, 2.2], "PBEsol": [11.0, 7.4, 10.6, -3.2, -5.7, 2.0]}, "relaxation_volume_Å3": {"r²SCAN": 33.5, "HSE06": 33.7, "PBEsol": 30.8}, "relaxation_volume_with_the_Fermi_level_at_the_conduction_band_Å3": {"r²SCAN": 49.6, "HSE06": 51.2, "PBEsol": 45.9}}, "hop": {"largest_moves_between_its_ends": "Al by (1.1, -0.9, 1.9) Å and Te by (-0.7, -0.5, 0.6) Å", "barrier_eV": {"r²SCAN": 1.07, "HSE06": 0.89, "PBEsol": 1.06}, "migration_dipole_eV": {"r²SCAN": [5.5, 0.8, 5.0, -3.6, -6.6, 2.1], "HSE06": [5.5, 1.1, 4.9, -3.6, -6.0, 2.2], "PBEsol": [4.4, 0.8, 4.0, -3.2, -5.7, 2.0]}, "migration_volume_Å3": {"r²SCAN": 12.2, "HSE06": 12.9, "PBEsol": 9.9}, "slopes_of_the_barrier": {"meV_per_%_of_biaxial_strain": {"(0 0 1)": {"r²SCAN": -9, "HSE06": -14, "PBEsol": -7}, "(0 1 0)": {"r²SCAN": -97, "HSE06": -93, "PBEsol": -76}, "(1 0 0)": {"r²SCAN": 2, "HSE06": 0, "PBEsol": 1}}, "meV_per_%_of_strain_under_uniaxial_stress": {"[1 1 0]": {"r²SCAN": -26, "HSE06": -30, "PBEsol": -24}, "[1 -1 0]": {"r²SCAN": 17, "HSE06": 16, "PBEsol": 16}, "[1 0 -1]": {"r²SCAN": -114, "HSE06": -107, "PBEsol": -95}, "[0 1 1]": {"r²SCAN": 37, "HSE06": 37, "PBEsol": 33}, "[0 1 -1]": {"r²SCAN": -35, "HSE06": -37, "PBEsol": -33}, "[1 0 1]": {"r²SCAN": 19, "HSE06": 15, "PBEsol": 21}}}, "classical_rates_with_an_assumed_prefactor_of_1e13_per_s": {"at_400_°C": {"log10_of_hops_per_s": {"r²SCAN": 5.0, "HSE06": 6.3, "PBEsol": 5.1}, "factor_at_1_GPa_of_pressure": {"r²SCAN": 0.27, "HSE06": 0.25, "PBEsol": 0.35}, "range_of_the_methods_in_decades": 1.3}}}, "agreement_of_the_methods": "Each of the defect's volumes and slopes has 3 methods. Of the 13 that aren't close to zero, they agree on every sign, and their range is a median 12% of the largest size.", "series_in_r²SCAN": {"hydrostatic_pressure": {"volume_change_%": [-1.5, 0.0, 1.5], "pressure_GPa": [0.77, 0.0, -0.72], "lowest_form": {"mean_distance_from_Al_to_its_1_nearest_Zn_Å": [2.467, 2.474, 2.479]}, "saddle": {"mean_distance_from_Al_to_its_1_nearest_Zn_Å": [2.417, 2.425, 2.432]}, "barrier_eV": [1.123, 1.067, 1.009]}, "biaxial_strain_on_(0 0 1)_unless_another_is_named": {"strain_%": [-2.0, -1.0, 0.0, 1.0, 2.0], "stress_GPa": [-1.47, -0.71, 0.0, 0.66, 1.27], "volume_change_per_unit_strain": 0.91, "lowest_form": {"mean_distance_from_Al_to_its_1_nearest_Zn_Å": [2.465, 2.469, 2.474, 2.478, 2.48]}, "saddle": {"plane": ["(1 0 0)", "(1 0 0)", null, "(0 1 0)", "(0 1 0)"], "mean_distance_from_Al_to_its_1_nearest_Zn_Å": [2.407, 2.415, 2.425, 2.421, 2.415]}, "barrier_eV": [1.054, 1.063, 1.067, 0.969, 0.871]}, "uniaxial_stress_along_[1 1 0]_unless_another_is_named": {"strain_%": [-1.0, 0.0, 1.0], "stress_GPa": [-0.69, 0.0, 0.66], "volume_change_per_unit_strain": 0.45, "lowest_form": {"direction": ["[1 1 0]", null, "[1 -1 0]"], "mean_distance_from_Al_to_its_1_nearest_Zn_Å": [2.469, 2.474, 2.473]}, "saddle": {"direction": ["[0 1 1]", null, "[1 0 -1]"], "mean_distance_from_Al_to_its_1_nearest_Zn_Å": [2.419, 2.425, 2.423]}, "barrier_eV": [1.043, 1.067, 0.97]}}, "run_times": ["r²SCAN relaxation and search for lower states of the perfect supercell, in the DFT code (256 atoms): 494 s on 32 vCPUs (AMD EPYC).", "r²SCAN relaxation and search for lower states, in the DFT code (257 atoms): 752 s on 32 vCPUs (AMD EPYC 9755).", "r²SCAN relaxations and searches for lower states under strain of the perfect supercell, in the DFT code, 8 runs (256 atoms): 1,006 to 2,238 s each on 32 vCPUs (AMD EPYC 9755, Intel Xeon 6975P-C).", "r²SCAN relaxations and searches for lower states under strain, in the DFT code (257 atoms): 4,996 s on 32 vCPUs (AMD EPYC 9755).", "r²SCAN saddle search and search for lower states, in the DFT code (257 atoms): 3,588 s on 32 vCPUs (AMD EPYC 9755).", "r²SCAN saddle searches and searches for lower states under strain, in the DFT code (257 atoms): 9,702 s on 32 vCPUs (AMD EPYC 9755).", "HSE06 relaxation and search for lower states of the perfect supercell, in the DFT code (256 atoms): 110 s on one H100.", "HSE06 relaxation and search for lower states, in the DFT code (257 atoms): 119 s on one H100.", "HSE06 saddle search and search for lower states, in the DFT code (257 atoms): 135 s on one H100.", "PBEsol relaxation and search for lower states of the perfect supercell, in the DFT code (256 atoms): 418 s on 32 vCPUs (AMD EPYC 9755).", "PBEsol relaxation and search for lower states, in the DFT code (257 atoms): 489 s on 32 vCPUs (AMD EPYC 9755).", "PBEsol saddle search and search for lower states, in the DFT code (257 atoms): 954 s on 32 vCPUs (AMD EPYC 9755)."]}